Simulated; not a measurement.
{"formula": "Rb2NaIrH6", "space_group": "Fm-3m", "property": "Mössbauer parameters", "of": {"nucleus": "193Ir"}, "method": {"name": "r²SCAN", "program": "dft", "known_error": "In our tests its isomer shifts missed 7 measured ones by 0.12 mm/s on average, of a range of 2.5, but none was in an alloy."}, "notes": ["The parameters are for atoms at rest. They are calculated with harder PAW data than usual. Velocities are for the γ ray of 73 keV.", "The isomer shift is against Ir metal, from the density at the nucleus by a straight line that is fitted to the measured shifts of 7 sites. So few sites make the known error itself unsure, and five of them are complex ions, which we calculated in salts of our own choice.", "The values leave out spin–orbit coupling.", "The remaining notes are on the crystal's structure and ground state.", "The gap in r²SCAN is typically 20 to 30% too narrow, by our tests.", "With spin–orbit coupling a gap in r²SCAN is usually too narrow, so it needn't be nearer the real one than the gap without."], "structure": {"cell": {"a": 8.301}, "sites": [["Rb", "8c", 0.25, 0.25, 0.25], ["Na", "4a", 0, 0, 0], ["Ir", "4b", 0.5, 0.5, 0.5], ["H", "24e", 0.2964, 0, 0]], "relaxed_in": "r²SCAN", "starting_structure": "a calculated one from the Alexandria database"}, "values": {"sites": {"Ir": {"isomer_shift_mm_per_s": -0.02, "quadrupole_splitting_mm_per_s": 0}}}, "ground_state": {"method": "r²SCAN", "program": "dft", "energy_above_hull_meV_per_atom": 26, "magnetic_order": "none"}, "notes_on_the_results": {"notes": ["By Löwdin's projections, Ir's d orbitals hold 8.14 electrons. These counts move charge from anions to cations, so they compare only between sites with like neighbours, and to about 0.03 electron."]}, "run_times": {"this_property": ["r²SCAN single point with electric field gradients (10 atoms, 7×7×7 k-mesh, 800 eV cutoff): 13 s on 4 vCPUs (Intel Xeon).", "r²SCAN single point (10 atoms, 7×7×7 k-mesh): 7 s on 4 vCPUs (Intel Xeon).", "Together these used 80 vCPU-seconds."]}}